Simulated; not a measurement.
{"material": "amorphous Sb₂₃As₁₆Te₆₁", "family": "chalcogenide glasses", "design": {"Ge": 0, "As": 16, "Sb": 23, "Si": 0, "Ga": 0, "chalcogens": {"Te": 100}}, "nominal_atomic_percent": {"Sb": 23, "As": 16, "Te": 61.0}, "method": "A learned potential (a NEP fitted to r²SCAN-D3) cooled 16 melts of about 400 atoms from 1400 K at 0.5 K/ps in LAMMPS. The melts were cooled under 0.1 GPa, which was then released. The densities and neighbours are the potential's, at 300 K, over the 16 that stayed amorphous. The mean coordination counts an atom's neighbours, which lie within 1.18 times the sum of the covalent radii. The neighbours are counted in the same way. The rest are means over small cells, which the potential quenched faster. r²SCAN-D3 in the DFT code relaxed the atoms without spin, in a cell whose volume the potential had set, and HSE06 was run on the result. A gap lies between a cell's highest filled and lowest empty levels at Γ. The gap without tail states leaves about four orbitals per hundred atoms out of each band. The formation energy is from the elements' crystals, with no correction. The quench is many orders of magnitude faster than any real melt's, and the glass has no hydrogen or pores, so a deposited film may be denser or lighter. This composition may crystallise or unmix when it is really melted. In tests r²SCAN-D3 lowered the potential's resting cells by 20 to 75 meV/atom, so the potential's structures are approximate. No glass with Sb and without Ge was compared with measurements. In such selenides this potential has given Sb four Se at 2.72 Å, where measured Ge–Ga–Sb–Se glasses have three at 2.58 Å, so this network may be its artefact.", "check_against_measurements": {"summary": "This method's density was compared with 44 bulk chalcogenide glasses. It was 5% low on average and 12% low at worst, and a change between any two was off by 4.4% (root mean square). Between like glasses of one series it did no better than keeping the volume of an atom constant. The error follows the composition, for a reason that is unchecked. Ge–As–Se glasses with at most 25% Ge and at least 60% Se were 6 to 10% too light and GeS₂ 12%, while selenides with 33 to 40% Ge were within 2%, glasses with Ga within about 3%, and tellurides 0 to 5% too light. The number density is the same quantity over the known mean mass, so it has the same errors. No deposited film was compared, and nor was any gap, formation energy or coordination number.", "properties": {"density": {"bar": "met", "least_change_taken_as_resolved": "13%"}, "number density": {"bar": "met", "least_change_taken_as_resolved": "13%"}}}, "density_g_per_cm3": {"mean": 5.853, "standard_error": 0.006}, "atoms_per_nm3": {"mean": 29.914, "standard_error": 0.03}, "mean_coordination": {"mean": 2.953, "standard_error": 0.009}, "formation_energy_ev_per_atom": {"mean": 0.043, "standard_error": 0.003}, "r2scan_gap_ev": {"mean": 0.326, "standard_error": 0.052}, "r2scan_gap_without_tail_states_ev": {"mean": 0.937, "standard_error": 0.02}, "hse06_gap_ev": {"mean": 0.482, "standard_error": 0.089}, "hse06_gap_without_tail_states_ev": {"mean": 1.208, "standard_error": 0.024}, "each_glass_density_g_per_cm3": [5.865, 5.868, 5.836, 5.823, 5.866, 5.796, 5.858, 5.833, 5.854, 5.873, 5.852, 5.829, 5.86, 5.877, 5.891, 5.864], "neighbours": {"As": {"As": {"number": 1.062, "distance_angstrom": 2.516}, "Sb": {"number": 0.257, "distance_angstrom": 2.776}, "Te": {"number": 1.789, "distance_angstrom": 2.701}}, "Sb": {"As": {"number": 0.179, "distance_angstrom": 2.776}, "Sb": {"number": 0.035, "distance_angstrom": 3.041}, "Te": {"number": 3.786, "distance_angstrom": 2.993}}, "Te": {"As": {"number": 0.469, "distance_angstrom": 2.701}, "Sb": {"number": 1.428, "distance_angstrom": 2.993}, "Te": {"number": 0.621, "distance_angstrom": 2.973}}}, "small_cells": {"asked": 6, "relaxed": 6, "with_hse06": 6, "whose_relaxation_ended_early": 0, "with_crystalline_order": 0}, "run_times": ["a learned potential's quench at 0.5 K/ps in LAMMPS, 4 melts to a run, 4 runs (400 atoms): 5,349 to 6,438 s each on 4 vCPUs (AMD EPYC).", "a learned potential's quench of 6 small cells in LAMMPS (82 atoms): 250 s on 4 vCPUs (AMD EPYC).", "r²SCAN-D3 relaxation, 6 runs (82 atoms): 248 to 708 s each on 16 vCPUs (AMD EPYC, Intel Xeon).", "r²SCAN-D3 single point, 6 runs (82 atoms): 13 to 23 s each on 16 vCPUs (AMD EPYC, Intel Xeon).", "HSE06 single point, 6 runs (82 atoms): 27 to 45 s each on 16 vCPUs (AMD EPYC)."]}